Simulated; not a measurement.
{"formula": "Mg3Nb2O8", "space_group": "C2/m", "property": "electronic permittivity and Born charges", "method": {"name": "HSE06 perturbation theory, with the ions held, on the structure from r²SCAN", "program": "dft", "known_error": "In our tests of HSE06 on 19 crystals without moments, the electronic permittivity was typically 2% from the measured one, and at worst 35% too low."}, "notes": ["The indices and the reflectance, at normal incidence, hold well below the gap and above the vibrations, and the polarisability is by Clausius and Mossotti's relation. A single permittivity is a mean over directions, and the single index and the reflectance follow from the mean electronic permittivity. The principal indices are listed lowest first, and the birefringence is their spread.", "Tensors have x along a and y in the plane of a and b, and a Born tensor is that of the atom at its site's listed position, with a row for each direction of the field. An element's sites are numbered in the structure's order.", "The structure's stability wasn't tested in HSE06.", "The remaining notes are on the crystal's structure and ground state.", "In a wide-gap oxide of Ti, V, Nb, Ta, Mo or W, the gap in r²SCAN is typically 0 to 15% below the measured edge of absorption, by our tests."], "structure": {"cell": {"a": 10.475, "b": 6.077, "c": 5.173, "beta": 111.57}, "sites": [["Mg", "2a", 0, 0, 0], ["Mg", "4h", 0, 0.2569, 0.5], ["Nb", "4i", 0.3113, 0, 0.8488], ["O", "4i", 0.1157, 0, 0.7447], ["O", "4i", 0.3834, 0, 0.2315], ["O", "8j", 0.1182, 0.2521, 0.2545]], "relaxed_in": "r²SCAN", "starting_structure": "a calculated one from the Alexandria database"}, "values": {"electronic_permittivity": 3.36, "refractive_index": 1.83, "principal_refractive_indices": [1.81, 1.834, 1.852], "birefringence": 0.043, "reflectance_below_the_gap": 0.086, "electronic_polarisability_Å3_per_formula_unit": 16.1, "electronic_permittivity_tensor": [[3.43, 0, -0.01], [0, 3.36, 0], [-0.01, 0, 3.28]], "born_charges_e": [{"site": "Mg1", "mean": 2.41, "tensor": [[2.69, 0, 0.02], [0, 2.95, 0], [-0.06, 0, 1.58]]}, {"site": "Mg2", "mean": 2.38, "tensor": [[2.41, 0, 0.09], [0, 2.01, 0], [0.07, 0, 2.73]]}, {"site": "Nb", "mean": 4.26, "tensor": [[4.44, 0, -0.05], [0, 4.24, 0], [0, 0, 4.1]]}, {"site": "O1", "mean": -2.14, "tensor": [[-3.29, 0, -0.57], [0, -1.62, 0], [-0.45, 0, -1.52]]}, {"site": "O2", "mean": -1.86, "tensor": [[-1.2, 0, -0.01], [0, -1.18, 0], [-0.23, 0, -3.21]]}, {"site": "O3", "mean": -1.92, "tensor": [[-1.85, -0.77, 0.26], [-0.87, -2.46, 0.45], [0.32, 0.43, -1.44]]}]}, "ground_state": {"method": "r²SCAN", "program": "dft", "energy_above_hull_meV_per_atom": 47, "magnetic_order": "none"}, "run_times": {"this_property": ["HSE06 single point (13 atoms, 24 k-points): 8 s on 16 vCPUs (AMD EPYC).", "HSE06 DFPT permittivity and Born charges with their ground state (13 atoms, 24 k-points, further k-points of its own for the field's response): 42 s on 16 vCPUs (AMD EPYC).", "Together these used 13 vCPU-minutes."]}}